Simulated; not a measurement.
{"formula": "Co2CrGe", "space_group": "P4/mmm", "property": "relaxed structure and formation energy", "method": {"name": "r²SCAN", "program": "dft", "known_error": "On magnetic metals in our tests, it missed measured formation enthalpies by 0.08 eV per atom and volumes by 2% on average. Its competing phases and elements may have used any of our builds. Put on one zero, their energies agreed within 0.13 meV per atom in nine of ten, but about one magnetic run in fifty ended in another state."}, "notes": ["A learned potential took the relaxation's first steps, and DFT finished it. No distortion of lower symmetry was looked for, except any that an order of spins or orbitals brings, so the crystal may be unstable against one.", "The hull is built from a list of measured and predicted phases of these elements, in the same method. Most of those were relaxed by a learned potential and then loosely by DFT, which in a few left the potential's cell as it was.", "In our tests the cohesive energies of 22 transition metals missed by 0.4 eV per atom on average, and a compound carries its elements' errors in proportion.", "The states at the Fermi level are averaged over about 0.1 eV.", "r²SCAN puts the magnetic metals Cr, Fe and Co too low in energy beside many of their compounds, so one that has been made can seem unstable, most of all where that element is among its competing phases. In our tests, the formation energies of CoSb, Co₂P, Zr₂Co, HfCo₂, FeGe, FeSi and Cr₃Si lay about 0.1 to 0.2 eV per atom above measured ones, but those of Pt's alloys with Cr or Fe (CrPt₃, FePt, FePt₃ and Fe₃Pt) lay about as far below.", "r²SCAN can give a metal moments that are too large, or that the real one lacks, and can choose the wrong order."], "structure": {"cell": {"a": 3.954, "c": 2.958}, "sites": [["Co", "2e", 0, 0.5, 0.5], ["Cr", "1a", 0, 0, 0], ["Ge", "1c", 0.5, 0.5, 0]], "relaxed_in": "r²SCAN", "before_relaxation": {"source": "a calculated one from the Open Quantum Materials Database", "space_group": "P4/mmm", "cell": {"a": 3.971, "c": 3.002}, "sites": [["Co", "2e", 0, 0.5, 0.5], ["Cr", "1a", 0, 0, 0], ["Ge", "1c", 0.5, 0.5, 0]]}}, "values": {"formation_energy_eV_per_atom": -0.011, "energy_above_hull_meV_per_atom": 86, "cohesive_energy_eV_per_atom": 4.22, "band_gap_eV": 0.0, "states_at_fermi_level_per_eV_per_atom": 0.31, "unenhanced_sommerfeld_coefficient_mJ_per_K2_per_mol_of_atoms": 0.73, "density_g_per_cm3": 8.71, "volume_Å3_per_atom": 11.56, "magnetic_order": "ferromagnetic", "kind_of_order_is_decided_in_this_method": true, "net_moment_μB_per_formula_unit": 4.01, "dimensions_of_bonding": 3, "is_polar": false, "nearest_neighbours_Å": {"Co–Cr": 2.47, "Co–Ge": 2.47}, "neighbours": {"Co": "4 Cr at 2.47 Å, 4 Ge at 2.47 Å and 4 Co at 2.80 Å", "Cr": "8 Co at 2.47 Å, 4 Ge at 2.80 Å and 2 Cr at 2.96 Å", "Ge": "8 Co at 2.47 Å and 4 Cr at 2.80 Å"}, "shortest_distances_of_other_pairs_Å": {"Ge–Ge": 2.96}, "lowest_mixture_of_other_formulas": [{"formula": "CrCoGe", "space_group": "Pnma", "share_of_atoms": 0.75, "formation_energy_eV_per_atom": -0.124, "structure_is_by_analogy": true}, {"formula": "Co", "share_of_atoms": 0.25}], "energy_above_that_mixture_meV_per_atom": 83}, "notes_on_the_results": {"notes": ["The formation energy is relative to ferromagnetic fcc Co (lower in r²SCAN than its usual form), antiferromagnetic bcc Cr and diamond Ge.", "The crystal lies 86 meV per atom above another structure of this formula, one from the Materials Project in space group Fm-3m. That structure has a formation energy of −0.097 eV per atom and 11.5 Å³ per atom, and is listed with 4 atoms in its primitive cell. On its own mesh of k-points, that structure's gap is zero in r²SCAN.", "The CrCoGe in the mixture lies 41 meV per atom below a measured form, which is in space group P6_3/mmc (COD 8101260)."]}, "run_times": {"relaxation_and_ground_state": ["The learned potential PET-OMat, first guess at the structure, which DFT may not use (4 atoms): 7 s on 4 vCPUs (Intel Xeon).", "r²SCAN single point, 14 runs: from 5 s (4 atoms, 882 k-points, light settings) to 36 s (8 atoms, 450 k-points, spin-polarised, light settings) on 4 vCPUs, summing to 3.3 min.", "r²SCAN single point, 4 runs (spin-polarised): from 12 s (8 atoms, 900 k-points) to 20 s (16 atoms, 486 k-points) on 16 vCPUs, summing to 65 s.", "r²SCAN relaxation (4 atoms, 784 k-points, spin-polarised, 6 steps): 36 s on 4 vCPUs (Intel Xeon).", "r²SCAN relaxation, 5 runs (spin-polarised): from 9 s (8 atoms, 384 k-points, 4 steps) to 38 s (16 atoms, 240 k-points, 7 steps) on 16 vCPUs (AMD EPYC), summing to 90 s.", "r²SCAN single point with band energies (4 atoms, 4,320 k-points, bands at 397 k-points, spin-polarised): 13 s on 16 vCPUs (AMD EPYC).", "r²SCAN single point with band energies, 2 runs (4 atoms, 4,320 k-points, spin-polarised): 29 s (bands at 25 k-points) and 29 s (bands at 12 k-points) on 4 vCPUs (Intel Xeon).", "Together these used 65 vCPU-minutes."]}}